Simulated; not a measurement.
{"formula": "K4Ge9O20", "space_group": "I4_1/a", "property": "band gap under pressure", "method": {"name": "r²SCAN, from cells of slightly less and more volume with the shape and atoms relaxed, at 0 K", "program": "dft", "known_error": "In our tests of r²SCAN on nine mostly stiff crystals without moments, the gap's dE/d ln V was on average 1.0 eV from the measured one and its dE/dP 7 meV per GPa, though a soft crystal's error per GPa can be many times that."}, "notes": ["The remaining notes are on the crystal's structure and ground state.", "The gap in r²SCAN is typically 20 to 30% too narrow, by our tests."], "values": {"gap_slope_with_pressure_meV_per_GPa": 75.2, "gap_slope_with_log_volume_eV": -4.47, "least_direct_gap_slope_with_log_volume_eV": -4.59, "hydrostatic_bulk_modulus_GPa": 59.4}, "structure": {"origin_choice": 2, "cell": {"a": 15.777, "c": 7.542}, "sites": [["K", "16f", 0.0861, 0.0569, 0.1561], ["Ge", "4a", 0, 0.25, 0.125], ["Ge", "16f", 0.024, 0.342, 0.7586], ["Ge", "16f", 0.1409, 0.057, 0.683], ["O", "16f", 0.0212, 0.3283, 0.5062], ["O", "16f", 0.0284, 0.3391, 0.0013], ["O", "16f", 0.0375, 0.0571, 0.7628], ["O", "16f", 0.1272, 0.4009, 0.7513], ["O", "16f", 0.1731, 0.4539, 0.3768]], "relaxed_in": "r²SCAN", "starting_structure": "a calculated one from the Materials Project"}, "ground_state": {"method": "r²SCAN", "program": "dft", "energy_above_hull_meV_per_atom": 0, "band_gap_eV": 4.01, "magnetic_order": "none"}, "notes_on_the_results": {"notes": ["With 2% less and more volume (steps of 0.02 in ln V), and the shape and atoms relaxed, the pressure changes by +1.26 and −1.11 GPa, which is a bulk modulus of 59.4 GPa. Each 1% of volume changes a by 0.38% and c by 0.24%.", "The r²SCAN gap changes by +91 meV when squeezed and by −88 meV when stretched, so dE/d ln V is −4.47 eV and dE/dP is 75.2 meV per GPa.", "The least direct gap changes by +94 meV when squeezed and by −90 meV when stretched, so its dE/d ln V is −4.59 eV and its dE/dP is 77.3 meV per GPa."]}, "run_times": {"this_property": ["r²SCAN relaxation in a fixed cell, 5 runs (66 atoms, 45 k-points): from 44 s (2 steps) to 93 s (4 steps) on 16 vCPUs (Intel Xeon), summing to 5.3 min.", "r²SCAN single point with band energies, 3 runs (66 atoms, 3×3×3 k-mesh, bands at 13 k-points): 27 to 43 s each on 16 vCPUs (Intel Xeon), summing to 98 s.", "Together these used 1.8 vCPU-hours."]}}